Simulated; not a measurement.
{"formula": "Mn6Rh5Pd", "space_group": "Cmmm", "property": "altermagnetism and spin splitting", "method": {"name": "r²SCAN", "program": "dft", "known_error": "Its classing of a given order agreed with a second analysis for all 137 antiferromagnets in our tests, so it is as sure as the calculated order and structure."}, "notes": ["These values belong to the calculated collinear order, which may well not be the real one, and another order would have others.", "The remaining notes are on the crystal's structure and ground state.", "r²SCAN can give a metal moments that are too large, or that the real one lacks, and can choose the wrong order.", "r²SCAN's large moments on Mn made several metals' volumes over 5% too large in our tests."], "values": {"is_altermagnet": false, "largest_spin_moment_within_a_sphere_μB": 3.99, "best_other_order_less_best_altermagnet_meV_per_magnetic_atom": -54}, "structure": {"cell": {"a": 4.299, "b": 12.885, "c": 6.115}, "sites": [["Mn", "4k", 0, 0, 0.2495], ["Mn", "8n", 0, 0.334, 0.2477], ["Rh", "2b", 0.5, 0, 0], ["Rh", "4i", 0, 0.1665, 0], ["Rh", "4j", 0, 0.1709, 0.5], ["Pd", "2c", 0.5, 0, 0.5]], "relaxed_in": "r²SCAN", "starting_structure": "a calculated one from the Alexandria database"}, "ground_state": {"method": "r²SCAN", "program": "dft", "energy_above_hull_meV_per_atom": 8, "magnetic_order": "antiferromagnetic"}, "notes_on_the_results": {"notes": ["In the calculated order, spins are opposed in all of the Mn1–Mn2 pairs at 3.03 Å and in none of the Mn2–Mn2 pairs at 3.05 Å. An element's sites are numbered as they come in the structure. The real crystal's pattern can be another.", "It isn't an altermagnet, since a translation takes one spin's atoms to the other's, which makes the two spins' bands the same at every k-point. Of the orders that were searched, the best altermagnet lies 54 meV per Mn higher. That compares the best order of each sort on the structure and k-points of the search's rougher runs, and so leaves out what each gains by relaxing."]}}